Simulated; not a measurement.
{"formula": "Y2FeIn", "space_group": "P4/mmm", "property": "plasma frequency and Fermi velocity", "method": {"name": "r²SCAN", "program": "The DFT code and BoltzTraP2 26.3.1", "known_error": "In our tests on 28 metals, its plasma frequencies missed the measured ones by 13% in the median and were mostly too high, most of all in the magnets Fe and FeSn, at 1.7 and 2.6 times the measured."}, "notes": ["BoltzTraP2 interpolated the bands from 495 irreducible k-points. The sums over the Fermi surface are at 300 K, without spin–orbit coupling. The plasma frequency is Drude's, unscreened. All electrons are taken to have one mean free path λ, which isn't calculated. Correlations that make electrons heavier are left out.", "These are the figures of the magnetic order that is given, and can change much with that order.", "The remaining notes are on the crystal's structure and ground state.", "r²SCAN puts the magnetic metals Cr, Fe and Co too low in energy beside many of their compounds, so one that has been made can seem unstable, most of all where that element is among its competing phases.", "r²SCAN can give a metal moments that are too large, or that the real one lacks, and can choose the wrong order."], "values": {"plasma_frequency_eV": 3.81, "rms_fermi_velocity_1e5_m_per_s": 4.3, "resistivity_times_mean_free_path_1e-16_ohm_m2": 17.9, "lowest_plasma_frequency_eV": 2.99, "highest_plasma_frequency_eV": 4.16, "resistivity_times_mean_free_path_along_best_axis_1e-16_ohm_m2": 14.8, "resistivity_times_mean_free_path_along_worst_axis_1e-16_ohm_m2": 31.2, "spin_polarisation_of_current_percent": 42}, "structure": {"cell": {"a": 3.54, "c": 7.658}, "sites": [["Y", "2g", 0, 0, 0.2255], ["Fe", "1c", 0.5, 0.5, 0], ["In", "1d", 0.5, 0.5, 0.5]], "relaxed_in": "r²SCAN", "starting_structure": "a guess, made by putting other elements into a structure that a learned potential had relaxed, and scaling its cell"}, "ground_state": {"method": "r²SCAN", "program": "dft", "energy_above_hull_meV_per_atom": 168, "magnetic_order": "ferromagnetic"}, "notes_on_the_results": {"notes": ["The plasma frequency is 4.16 eV in the ab plane and 2.99 along c, with a root mean square of 3.81.", "The resistivity times λ is 14.8 × 10⁻¹⁶ Ω m² in the ab plane and 31.2 along c, with a harmonic mean of 17.9.", "The mean plasma frequency is 3.21 eV for the majority spin and 2.05 eV for the minority spin, which add in squares. In these sums the two spins have 0.21 and 0.51 states per eV and atom, with root-mean-square velocities of 6.71 and 2.75 × 10⁵ m/s. With one relaxation time, the current's spin polarisation is 42%, in favour of the majority spin."]}, "run_times": {"this_property": ["r²SCAN single point with band energies, 5 runs (4 atoms, 2,704 k-points, spin-polarised): from 14 s (bands at 84 k-points) to 24 s (bands at 495 k-points) on 16 vCPUs (AMD EPYC), summing to 1.7 min.", "BoltzTraP2, band interpolation and Boltzmann transport, 3 runs (4 atoms, 10 bands): from 17 s (196 irreducible k-points) to 20 s (84 irreducible k-points) on 4 vCPUs (AMD EPYC), summing to 54 s.", "Together these used 31 vCPU-minutes."]}}